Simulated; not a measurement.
{"formula": "C4H12AgNS5", "space_group": "Cc", "property": "electric field gradients and quadrupole couplings", "method": {"name": "r²SCAN+rVV10", "program": "dft", "known_error": "In our tests on 74 crystals, 83 quadrupole couplings of various elements lay typically 10% from the measured ones, and within 25% four times in five, though small ones can be far off."}, "notes": ["The gradients are for atoms at rest. Vzz is the tensor's principal value of largest size. A coupling is the size of eQVzz/h, for the isotope's tabulated quadrupole moment Q (Stone, IAEA, INDC(NDS)-0833, 2021). A site's number counts its element's sites in the structure's order.", "Our tests had no ²H, and no ¹⁴N in a molecule. Where water or a CH₃, NH₃ or NH₄ group turns, a measured coupling is an average, and can be far smaller.", "The remaining notes are on the crystal's structure and ground state.", "r²SCAN+rVV10 puts Cu's and Ag's filled d levels too high, so such a compound's gap is typically 0.6 to 1.1 eV too narrow, and can close."], "structure": {"cell": {"a": 10.742, "b": 18.007, "c": 7.054, "beta": 124.45}, "sites": [["Ag", "4a", -0.0143, 0.0195, -0.0062], ["C", "4a", 0.0168, 0.3137, 0.0342], ["C", "4a", 0.0463, 0.3159, 0.7156], ["C", "4a", 0.0718, 0.4304, 0.9204], ["C", "4a", 0.2645, 0.3338, 0.1085], ["N", "4a", 0.0997, 0.3487, 0.9444], ["H", "4a", 0.0375, 0.2541, 0.0479], ["H", "4a", 0.06, 0.3373, 0.203], ["H", "4a", 0.0665, 0.2563, 0.738], ["H", "4a", 0.1166, 0.4531, 0.0905], ["H", "4a", 0.1107, 0.3413, 0.6565], ["H", "4a", 0.1319, 0.4542, 0.8517], ["H", "4a", 0.2807, 0.2739, 0.1137], ["H", "4a", 0.3005, 0.355, 0.2769], ["H", "4a", 0.3253, 0.3616, 0.0474], ["H", "4a", 0.3971, 0.174, 0.4148], ["H", "4a", 0.4264, 0.172, 0.0975], ["H", "4a", 0.4505, 0.0603, 0.3049], ["S", "4a", 0.1546, 0.1195, 0.9929], ["S", "4a", 0.178, 0.1482, 0.5345], ["S", "4a", 0.2043, 0.0729, 0.7775], ["S", "4a", 0.3445, 0.4311, 0.6547], ["S", "4a", 0.4501, 0.3314, 0.8072]], "relaxed_in": "r²SCAN+rVV10", "starting_structure": "a calculated one from the Materials Project"}, "values": {"sites": {"Ag": {"Vzz_1e21_V_per_m2": 6.99, "asymmetry": 0.2}, "C1": {"Vzz_1e21_V_per_m2": 4.12, "asymmetry": 0.12}, "C2": {"Vzz_1e21_V_per_m2": 4.21, "asymmetry": 0.07}, "C3": {"Vzz_1e21_V_per_m2": 4.0, "asymmetry": 0.1}, "C4": {"Vzz_1e21_V_per_m2": 4.18, "asymmetry": 0.05}, "N": {"Vzz_1e21_V_per_m2": -0.23, "asymmetry": 0.78, "Vzz_axis": "at 16° to its shortest bond (to C)", "isotope": "14N", "quadrupole_coupling_size_MHz": 0.112, "highest_NQR_line_MHz": 0.105}, "H1": {"Vzz_1e21_V_per_m2": 2.68, "asymmetry": 0.07, "isotope": "2H", "quadrupole_coupling_size_MHz": 0.185, "highest_NQR_line_MHz": 0.142}, "H2": {"Vzz_1e21_V_per_m2": 2.72, "asymmetry": 0.09, "isotope": "2H", "quadrupole_coupling_size_MHz": 0.188, "highest_NQR_line_MHz": 0.145}, "H3": {"Vzz_1e21_V_per_m2": 2.63, "asymmetry": 0.09, "isotope": "2H", "quadrupole_coupling_size_MHz": 0.182, "highest_NQR_line_MHz": 0.14}, "H4": {"Vzz_1e21_V_per_m2": 2.74, "asymmetry": 0.09, "isotope": "2H", "quadrupole_coupling_size_MHz": 0.189, "highest_NQR_line_MHz": 0.146}, "H5": {"Vzz_1e21_V_per_m2": 2.68, "asymmetry": 0.09, "isotope": "2H", "quadrupole_coupling_size_MHz": 0.185, "highest_NQR_line_MHz": 0.143}, "H6": {"Vzz_1e21_V_per_m2": 2.71, "asymmetry": 0.08, "isotope": "2H", "quadrupole_coupling_size_MHz": 0.187, "highest_NQR_line_MHz": 0.144}, "H7": {"Vzz_1e21_V_per_m2": 2.7, "asymmetry": 0.09, "isotope": "2H", "quadrupole_coupling_size_MHz": 0.187, "highest_NQR_line_MHz": 0.144}, "H8": {"Vzz_1e21_V_per_m2": 2.66, "asymmetry": 0.08, "isotope": "2H", "quadrupole_coupling_size_MHz": 0.184, "highest_NQR_line_MHz": 0.142}, "H9": {"Vzz_1e21_V_per_m2": 2.69, "asymmetry": 0.08, "isotope": "2H", "quadrupole_coupling_size_MHz": 0.186, "highest_NQR_line_MHz": 0.143}, "H10": {"Vzz_1e21_V_per_m2": 2.63, "asymmetry": 0.07, "isotope": "2H", "quadrupole_coupling_size_MHz": 0.182, "highest_NQR_line_MHz": 0.14}, "H11": {"Vzz_1e21_V_per_m2": 2.66, "asymmetry": 0.08, "isotope": "2H", "quadrupole_coupling_size_MHz": 0.184, "highest_NQR_line_MHz": 0.142}, "H12": {"Vzz_1e21_V_per_m2": 2.62, "asymmetry": 0.08, "isotope": "2H", "quadrupole_coupling_size_MHz": 0.181, "highest_NQR_line_MHz": 0.139}, "S1": {"Vzz_1e21_V_per_m2": 26.3, "asymmetry": 0.29, "isotope": "33S", "quadrupole_coupling_size_MHz": 44.2, "highest_NQR_line_MHz": 22.4}, "S2": {"Vzz_1e21_V_per_m2": -25.6, "asymmetry": 0.6, "isotope": "33S", "quadrupole_coupling_size_MHz": 42.9, "highest_NQR_line_MHz": 22.7}, "S3": {"Vzz_1e21_V_per_m2": -23.1, "asymmetry": 0.69, "isotope": "33S", "quadrupole_coupling_size_MHz": 38.8, "highest_NQR_line_MHz": 20.9}, "S4": {"Vzz_1e21_V_per_m2": 23.5, "asymmetry": 0.14, "isotope": "33S", "quadrupole_coupling_size_MHz": 39.4, "highest_NQR_line_MHz": 19.7}, "S5": {"Vzz_1e21_V_per_m2": -27.3, "asymmetry": 0.61, "isotope": "33S", "quadrupole_coupling_size_MHz": 45.8, "highest_NQR_line_MHz": 24.3}}}, "ground_state": {"method": "r²SCAN+rVV10", "program": "dft", "energy_above_hull_meV_per_atom": 89, "magnetic_order": "none"}, "notes_on_the_results": {"notes": ["By Löwdin's projections, N's p orbital along the axis of Vzz holds 1.23 electrons, and the two across it 1.22 each on average. These counts move charge from anions to cations, so they compare only between sites with like neighbours, and to about 0.03 electron. In our tests an imbalance of under 0.2 electron followed the gradient poorly."]}, "run_times": {"this_property": ["r²SCAN+rVV10 single point with electric field gradients (46 atoms, 72 k-points): 30 s on 16 vCPUs (AMD EPYC).", "r²SCAN+rVV10 single point (46 atoms, 72 k-points): 41 s on 16 vCPUs (AMD EPYC).", "Together these used 19 vCPU-minutes."]}}